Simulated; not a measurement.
{"material": "amorphous As₂₇Ge₁₅Se₄₃Te₁₅", "nominal_atomic_percent": {"As": 27.0, "Ge": 15.0, "Se": 43.0, "Te": 15.0}, "how_its_cells_were_made": "A learned potential (a NEP) cooled 6 melts of about 100 atoms (starting temperature 1200 K) at 0.7 K/ps, under 0.3 GPa, and another, PET-MAD, annealed them. VASP, in r²SCAN+rVV10 without spin, then relaxed each glass's atoms and volume at 0 K. The melts were cooled under a load, which was chosen to bring six trial glasses near their measured densities. So fast a quench leaves more disorder than a real glass has, and the composition may really crystallise or unmix.", "cell": "Number 4 of 6. One cell's values scatter about the glass's.", "atoms_in_the_cell": {"As": 28, "Ge": 15, "Se": 44, "Te": 15}, "structure": {"method": "A learned potential's quench, last relaxed in r²SCAN+rVV10 by our DFT code.", "cubic_cell_side_angstrom": 14.66, "positions_angstrom": {"As": [[0.28, 14.38, 6.75], [1.32, 1.23, 5.11], [0.63, 6.3, 2.97], [2.26, 10.56, 9.49], [2.76, 11.78, 6.42], [13.98, 5.15, 9.32], [12.23, 0.93, 5.33], [8.06, 1.87, 0.48], [7.0, 1.0, 6.17], [12.16, 14.47, 9.01], [7.63, 13.26, 5.72], [4.07, 13.7, 5.47], [6.15, 3.25, 1.35], [9.32, 1.23, 7.18], [3.39, 2.36, 5.79], [8.71, 5.43, 3.0], [2.01, 8.24, 5.17], [13.37, 1.44, 7.49], [14.57, 1.36, 0.18], [7.72, 6.87, 4.79], [13.84, 2.12, 3.77], [7.32, 7.84, 11.53], [12.57, 8.34, 4.35], [4.56, 14.28, 1.38], [8.21, 5.2, 6.55], [12.06, 10.85, 1.52], [1.71, 2.75, 1.25], [8.44, 6.98, 8.32]], "Ge": [[3.48, 0.55, 13.99], [14.36, 7.69, 11.83], [3.38, 9.29, 1.21], [5.56, 7.3, 2.23], [0.47, 13.46, 9.99], [6.61, 13.6, 12.81], [6.61, 2.72, 9.13], [8.08, 2.05, 12.66], [1.59, 5.17, 6.53], [9.64, 9.45, 6.07], [11.54, 9.9, 11.77], [10.97, 6.49, 11.05], [9.37, 11.59, 13.18], [3.52, 8.31, 12.5], [10.49, 11.97, 4.45]], "Se": [[3.7, 10.03, 5.09], [4.91, 1.59, 2.65], [3.15, 10.29, 13.75], [9.25, 13.96, 4.08], [7.52, 3.36, 3.35], [10.72, 11.48, 6.76], [5.82, 12.58, 4.25], [3.95, 9.04, 10.31], [7.53, 6.46, 1.18], [13.88, 10.0, 12.19], [5.54, 7.1, 13.11], [12.68, 11.99, 3.56], [7.02, 11.28, 12.74], [6.87, 14.16, 0.48], [10.61, 11.99, 11.18], [4.16, 11.48, 8.35], [8.31, 14.62, 11.54], [8.98, 2.72, 9.04], [4.49, 14.28, 12.04], [14.44, 7.5, 9.49], [2.45, 3.3, 7.75], [10.87, 8.58, 9.95], [2.78, 7.12, 7.17], [13.39, 12.36, 8.78], [3.21, 2.91, 13.96], [7.69, 9.05, 7.33], [1.97, 14.48, 8.43], [9.19, 10.08, 3.8], [12.61, 6.37, 12.81], [14.0, 0.22, 2.26], [1.85, 12.1, 11.32], [8.82, 5.9, 11.94], [11.54, 4.94, 9.32], [13.05, 6.04, 3.85], [5.6, 9.66, 2.0], [11.0, 7.53, 6.18], [3.45, 6.88, 1.19], [13.89, 5.26, 6.9], [2.01, 4.58, 4.25], [10.22, 9.41, 13.71], [1.66, 6.85, 12.98], [10.29, 2.98, 12.5], [1.31, 14.25, 13.9], [5.39, 6.44, 4.41]], "Te": [[1.45, 10.23, 2.71], [13.98, 8.99, 1.43], [14.44, 9.35, 6.0], [10.17, 13.43, 0.26], [0.05, 4.72, 0.92], [5.8, 4.28, 7.1], [5.85, 0.35, 8.41], [6.1, 3.4, 11.61], [10.09, 3.96, 0.24], [2.19, 13.94, 3.59], [11.55, 2.06, 1.61], [13.61, 0.54, 11.14], [10.54, 2.93, 5.6], [6.16, 6.68, 9.48], [12.71, 12.61, 14.37]]}}, "density": {"method": "The volume that VASP's r²SCAN+rVV10 gave after the learned potential's quench.", "known_error": "It was about 4% under the measured density in 32 chalcogenide glasses and films.", "g_per_cm3": 4.52}, "thermal_conductivity": {"method": "Calculated by the harmonic theory of Allen and Feldman, in r²SCAN+rVV10 without spin, by our plane-wave PAW DFT code. That relaxed the cell's atoms again at its volume, to 0.003 eV/Å, and found its force constants by perturbation theory, at 300 eV and Γ. They were interpolated to 4×4×4 wavevectors, with the long-ranged forces of the Born charges. A mode's diffusivity sums its couplings to the others by the heat flux, and we gave that sum's delta function a Gaussian's standard deviation of 0.37 meV, which is four spacings of the lower half of the modes. The modes have Bose–Einstein statistics, and the structure is frozen at every temperature. Anharmonicity, the long free paths of sound waves, any electrons' heat and a film's interfaces are left out.", "known_error": "It usually reads low, and it failed its check on changes. For about 35 chalcogenide glasses and films at room temperature, it gave a median of about 0.75 of the measured value, and 0.6 to 1.15 for eight in ten. Most bulk selenides read about 0.7, as did Ge₂Sb₂Te₅, the best-measured film, while one laboratory's films and two Te-rich glasses mostly read high. It followed the changes among bulk Ge–Ga–Se glasses, but among like tellurides it did worse than assuming none. Other temperatures are unchecked, and many such glasses soften or crystallise below 600 K.", "at_300_k_w_per_m_k": 0.136, "along_x_y_and_z_at_300_k_w_per_m_k": [0.157, 0.117, 0.135], "by_temperature_w_per_m_k": {"100 K": 0.123, "150 K": 0.13, "200 K": 0.134, "250 K": 0.135, "300 K": 0.136, "400 K": 0.137, "500 K": 0.138, "600 K": 0.138}}, "dielectric_response": {"method": "Perturbation theory in r²SCAN+rVV10 by our DFT code, on one shifted k-point, with the ions' part from the harmonic modes at Γ. One soft mode can dominate that part in a cell.", "known_error": "These weren't checked against measurements, and defect levels in a quenched cell's gap can inflate them. In 99 chalcogenide cells the electronic constant was a median 6% above that of a method in VASP, and the static one 9%.", "electronic_dielectric_constant": 8.94, "static_dielectric_constant": 14.6, "mean_born_charges_e": {"As": 0.96, "Ge": 2.44, "Se": -1.27, "Te": -0.5}}, "run_times": ["r²SCAN+rVV10 relaxation, perturbation theory with a field and Allen–Feldman sums in our DFT code (102 atoms): 1,271 s on 16 vCPUs (AMD EPYC)."]}